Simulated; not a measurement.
{"series": "Wet etching by HF, with 3 further water molecules: Si–N(SiH₃)₂, with NH₂ or F on the centre", "what_changes": "the number of F groups on the centre", "about": "These values are gathered from the members' own records, and the series may have further members that aren't given here. A pair of members is compared in the methods that have both. The methods disagree on it if two put it in opposite orders, each by more than any stated margin, and it's otherwise too close to tell if one is within that margin. Signs are counted likewise. A percentage is null where the mean size is within the margin. Agreement between methods doesn't show that they're right.", "quantities": [{"quantity": "the free-energy barrier at 25 °C, in kJ/mol, as the largest rise from the separate reactants, their complex or an intermediate", "methods_and_checks": ["Each cluster is a free molecule, whose name gives the bond that breaks after a dash, or as atoms 1 and 2 of its SMILES, and one step's rate isn't a film's etch rate. The functionals' values are def2-TZVPD single points by PySCF 2.15.1, in SMD water unless another continuum is named, on B3LYP-D4's structures, which a learned potential proposed, and with B3LYP-D4's vibrations. Any CCSD(T) is Psi4 1.11's DLPNO, with MP2's correction to the basis limit and ωB97M-V's solvation. The separate reactants are the cluster alone, and the etchant with its waters, each at 1 mol/L but for water, which is pure. Every method's barrier is along the path whose top is the lowest found by ωB97M-V, though it may start from a minimum beside that path, and every method's highest free energy is on that same path, which needn't be the lowest by the other methods. These calculations missed their check against measurements. ωB97M-V's barriers are 13 kJ/mol (17%) off on average for molecules in water, and order 49 of 53 clearly different pairs rightly, but its differences are about as far off as the measured ones are large. Against films' etch rates it's 27 kJ/mol (30%) off for Si, Ge and their compounds, and 44 (54%) too low for metals' oxides. It orders only 24 of 35 clear pairs of films rightly, and wrongly makes nitride faster than silica in dilute HF, and Ge slower than Si in H₂O₂."]}, {"quantity": "the path's highest free energy above the separate reactants at 25 °C, in kJ/mol", "methods_and_checks": ["Each cluster is a free molecule, whose name gives the bond that breaks after a dash, or as atoms 1 and 2 of its SMILES, and one step's rate isn't a film's etch rate. The functionals' values are def2-TZVPD single points by PySCF 2.15.1, in SMD water unless another continuum is named, on B3LYP-D4's structures, which a learned potential proposed, and with B3LYP-D4's vibrations. Any CCSD(T) is Psi4 1.11's DLPNO, with MP2's correction to the basis limit and ωB97M-V's solvation. The separate reactants are the cluster alone, and the etchant with its waters, each at 1 mol/L but for water, which is pure. Every method's barrier is along the path whose top is the lowest found by ωB97M-V, though it may start from a minimum beside that path, and every method's highest free energy is on that same path, which needn't be the lowest by the other methods. These calculations missed their check against measurements. ωB97M-V's barriers are 13 kJ/mol (17%) off on average for molecules in water, and order 49 of 53 clearly different pairs rightly, but its differences are about as far off as the measured ones are large. Against films' etch rates it's 27 kJ/mol (30%) off for Si, Ge and their compounds, and 44 (54%) too low for metals' oxides. It orders only 24 of 35 clear pairs of films rightly, and wrongly makes nitride faster than silica in dilute HF, and Ge slower than Si in H₂O₂."], "members": [{"member": "Si(NH₂)₃–N(SiH₃)₂", "ωB97M-V": 23.9, "PBE0-D3(BJ)": 22.8, "r²SCAN-D4": 10.9, "LC-ωPBE-D3(BJ)": 21.0, "CCSD(T)": 32.4, "ωB97M-V in C-PCM": 32.0}, {"member": "Si(NH₂)F₂–N(SiH₃)₂", "ωB97M-V": 38.0, "PBE0-D3(BJ)": 39.7, "r²SCAN-D4": 30.8, "LC-ωPBE-D3(BJ)": 40.9, "ωB97M-V in C-PCM": 42.1}, {"member": "SiF₃–N(SiH₃)₂", "ωB97M-V": 34.0, "PBE0-D3(BJ)": 37.6, "r²SCAN-D4": 30.6, "LC-ωPBE-D3(BJ)": 35.6, "CCSD(T)": 46.1, "ωB97M-V in C-PCM": 44.6}], "agreement": {"margin": 4.0, "all methods": {"on_each_member's_sign": {"agree": 3, "disagree": 0}, "on_each_pair's_order": {"agree": 2, "disagree": 0, "too_close_to_tell": 1}}, "PBE0-D3(BJ) against ωB97M-V": {"on_each_member's_sign": {"agree": 3, "disagree": 0}, "on_each_pair's_order": {"agree": 2, "disagree": 0, "too_close_to_tell": 1}, "mean_difference": 1.4, "mean_absolute_difference_as_percent_of_the_mean_size": 6.7, "mean_absolute_difference_in_changes_between_members_as_percent_of_their_mean_size": 33.3}, "r²SCAN-D4 against ωB97M-V": {"on_each_member's_sign": {"agree": 3, "disagree": 0}, "on_each_pair's_order": {"agree": 2, "disagree": 0, "too_close_to_tell": 1}, "mean_difference": -7.87, "mean_absolute_difference_as_percent_of_the_mean_size": 24.6, "mean_absolute_difference_in_changes_between_members_as_percent_of_their_mean_size": 68.1}, "LC-ωPBE-D3(BJ) against ωB97M-V": {"on_each_member's_sign": {"agree": 3, "disagree": 0}, "on_each_pair's_order": {"agree": 2, "disagree": 0, "too_close_to_tell": 1}, "mean_difference": 0.533, "mean_absolute_difference_as_percent_of_the_mean_size": 7.7, "mean_absolute_difference_in_changes_between_members_as_percent_of_their_mean_size": 41.1}, "ωB97M-V in C-PCM against ωB97M-V": {"on_each_member's_sign": {"agree": 3, "disagree": 0}, "on_each_pair's_order": {"agree": 2, "disagree": 0, "too_close_to_tell": 1}, "mean_difference": 7.6, "mean_absolute_difference_as_percent_of_the_mean_size": 23.8, "mean_absolute_difference_in_changes_between_members_as_percent_of_their_mean_size": 46.1}, "CCSD(T) against ωB97M-V": {"on_each_member's_sign": {"agree": 2, "disagree": 0}, "on_each_pair's_order": {"agree": 1, "disagree": 0}, "mean_difference": 10.3, "mean_absolute_difference_as_percent_of_the_mean_size": 35.6, "mean_absolute_difference_in_changes_between_members_as_percent_of_their_mean_size": 35.6}}}, {"quantity": "the free energy of the whole reaction with the neutral reagent, between separate molecules with no explicit water at 25 °C, in kJ/mol", "methods_and_checks": ["Each cluster is a free molecule, whose name gives the bond that breaks after a dash, or as atoms 1 and 2 of its SMILES, and one step's rate isn't a film's etch rate. The functionals' values are def2-TZVPD single points by PySCF 2.15.1, in SMD water unless another continuum is named, on B3LYP-D4's structures, which a learned potential proposed, and with B3LYP-D4's vibrations. Any CCSD(T) is Psi4 1.11's DLPNO, with MP2's correction to the basis limit and ωB97M-V's solvation. The separate reactants are the cluster alone, and the etchant with its waters, each at 1 mol/L but for water, which is pure.", "Against eight measured equilibria, ωB97M-V's net reactions are 28 kJ/mol (109%) too favourable for the four in which HF replaces a borate's OH, and 6 (47%) off on average for the rest.", "Against the NBS tables (Wagman et al., J. Phys. Chem. Ref. Data 11, Suppl. 2, 1982), ωB97M-V in SMD hydrates a lone HF 14 kJ/mol (43%) too weakly, and a water 4 kJ/mol (16%) too strongly, which by itself makes the side with HF too high."], "members": [{"member": "Si(NH₂)₃–N(SiH₃)₂", "ωB97M-V": -86.0, "PBE0-D3(BJ)": -80.4, "r²SCAN-D4": -90.2, "LC-ωPBE-D3(BJ)": -79.3, "CCSD(T)": -84.6, "ωB97M-V in C-PCM": -86.5}, {"member": "Si(NH₂)F₂–N(SiH₃)₂", "ωB97M-V": -66.1, "PBE0-D3(BJ)": -62.6, "r²SCAN-D4": -72.3, "LC-ωPBE-D3(BJ)": -59.6, "CCSD(T)": -68.0, "ωB97M-V in C-PCM": -67.3}, {"member": "SiF₃–N(SiH₃)₂", "ωB97M-V": -50.0, "PBE0-D3(BJ)": -47.3, "r²SCAN-D4": -57.0, "LC-ωPBE-D3(BJ)": -43.2, "CCSD(T)": -53.4, "ωB97M-V in C-PCM": -51.4}], "agreement": {"margin": 4.0, "all methods": {"on_each_member's_sign": {"agree": 3, "disagree": 0}, "on_each_pair's_order": {"agree": 3, "disagree": 0}}, "PBE0-D3(BJ) against ωB97M-V": {"on_each_member's_sign": {"agree": 3, "disagree": 0}, "on_each_pair's_order": {"agree": 3, "disagree": 0}, "mean_difference": 3.93, "mean_absolute_difference_as_percent_of_the_mean_size": 5.8, "mean_absolute_difference_in_changes_between_members_as_percent_of_their_mean_size": 8.1}, "r²SCAN-D4 against ωB97M-V": {"on_each_member's_sign": {"agree": 3, "disagree": 0}, "on_each_pair's_order": {"agree": 3, "disagree": 0}, "mean_difference": -5.8, "mean_absolute_difference_as_percent_of_the_mean_size": 8.6, "mean_absolute_difference_in_changes_between_members_as_percent_of_their_mean_size": 7.8}, "LC-ωPBE-D3(BJ) against ωB97M-V": {"on_each_member's_sign": {"agree": 3, "disagree": 0}, "on_each_pair's_order": {"agree": 3, "disagree": 0}, "mean_difference": 6.67, "mean_absolute_difference_as_percent_of_the_mean_size": 9.9, "mean_absolute_difference_in_changes_between_members_as_percent_of_their_mean_size": 0.8}, "CCSD(T) against ωB97M-V": {"on_each_member's_sign": {"agree": 3, "disagree": 0}, "on_each_pair's_order": {"agree": 3, "disagree": 0}, "mean_difference": -1.3, "mean_absolute_difference_as_percent_of_the_mean_size": 3.3, "mean_absolute_difference_in_changes_between_members_as_percent_of_their_mean_size": 13.3}, "ωB97M-V in C-PCM against ωB97M-V": {"on_each_member's_sign": {"agree": 3, "disagree": 0}, "on_each_pair's_order": {"agree": 3, "disagree": 0}, "mean_difference": -1.03, "mean_absolute_difference_as_percent_of_the_mean_size": 1.5, "mean_absolute_difference_in_changes_between_members_as_percent_of_their_mean_size": 2.5}}}]}